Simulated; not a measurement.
{"formula": "YbB6", "space_group": "Pm-3m", "property": "relaxed structure and ground state", "method": {"name": "revPBE", "program": "dft", "in_general": "The crystal is relaxed with density functional theory in a plane-wave PAW code, using revPBE, a GGA functional, with spin. DFT starts from a learned potential's guess (PET-MAD or PET-OMat) where that lies near the starting structure, and from the starting structure too where the guess goes far. A few collinear magnetic orders are tried wherever a moment survives, and the relaxation keeps the starting symmetry unless such an order lowers it. All this is at 0 K, for perfectly ordered crystals, without zero-point energy, spin–orbit coupling, a Hubbard U or long-range dispersion forces."}, "notes": ["Yb's 4f electrons are in the valence. Functionals often place such levels poorly, and we haven't tested revPBE on them."], "structure": {"cell": {"a": 4.149}, "sites": [["Yb", "1a", 0, 0, 0], ["B", "6f", 0.2006, 0.5, 0.5]], "relaxed_in": "revPBE", "starting_structure": "a calculated one from the Materials Project", "before_relaxation": {"space_group": "Pm-3m", "cell": {"a": 4.128}, "sites": [["Yb", "1a", 0, 0, 0], ["B", "6f", 0.2014, 0.5, 0.5]]}}, "values": {"volume_Å3_per_atom": 10.2, "density_g_per_cm3": 5.53, "formation_energy_eV_per_atom": -0.405, "band_gap_eV": 0.0, "magnetic_order": "none"}, "notes_on_the_results": {"notes": ["Relaxed YbB₆: space group Pm-3m, 7 atoms in the primitive cell, 10.20 Å³ per atom, 5.53 g/cm³", "Neighbours: Yb has 24 B at 3.05 Å. B has 5 B (1 at 1.66 and 4 at 1.76 Å) and 4 Yb at 3.05 Å.", "Formation energy: −0.405 eV per atom, from fcc Yb (space group Fm-3m) and α-rhombohedral B (space group R-3m).", "Magnetism: no moments survive from a start with parallel spins.", "Band gap (revPBE): none, as the valence and conduction bands overlap, by at least 0.03 eV. The density of states at the Fermi level, averaged over about 0.1 eV, is 0.26 per eV per atom."]}, "run_times": {"this_calculation": ["revPBE single point, 5 runs (7 atoms): from 1 s (864 k-points) to 2 s (500 k-points, spin-polarised, light settings) on 4 vCPUs (AMD EPYC), summing to 8 s.", "revPBE relaxation (7 atoms, 256 k-points, 5 steps): 3 s on 4 vCPUs (AMD EPYC).", "revPBE single point with band energies, 4 runs (7 atoms, 686 k-points): from 2 s (bands at 14 k-points) to 8 s (bands at 346 k-points) on 4 vCPUs, summing to 17 s.", "Together these used 1.9 vCPU-minutes."]}}